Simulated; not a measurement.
{"formula": "Li2O2", "space_group": "C2/m", "property": "elastic stiffness", "method": {"name": "r²SCAN, from the stresses under strains of about 1% with the atoms relaxed, at 0 K", "program": "dft", "known_error": "In our tests of r²SCAN on semiconductors and insulators without moments, the bulk modulus was typically 6% from the measured one (167 crystals), and the shear modulus 4%, mostly too high (57)."}, "notes": ["The constants are the independent ones, in Voigt's notation, with x along a and y in the plane of a and b.", "The first three moduli are a polycrystal's, as Hill's means of Reuss's and Voigt's bounds, and they give the sound speeds and the Debye temperature. The hydrostatic bulk modulus is a single crystal's, in the limit of zero pressure. The minimum conductivity is Cahill's estimate of what vibrations alone would carry in the same solid fully disordered, at high temperature, and isn't the crystal's.", "An elastically stable crystal can still have unstable vibrations.", "The remaining notes are on the crystal's structure and ground state.", "The gap in r²SCAN is typically 20 to 30% too narrow, by our tests."], "caution": "The crystal's structure or ground state is in some doubt; see the notes after the results.", "structure": {"cell": {"a": 5.631, "b": 3.473, "c": 3.885, "beta": 112.48}, "sites": [["Li", "4i", 0.2167, 0, 0.2509], ["O", "4i", 0.1133, 0, 0.6837]], "relaxed_in": "r²SCAN", "starting_structure": "a calculated one from the Alexandria database"}, "values": {"bulk_modulus_GPa": 72.9, "shear_modulus_GPa": 38.1, "young_modulus_GPa": 97.3, "poisson_ratio": 0.28, "elastically_stable": true, "elastic_constants_GPa": {"C11": 117, "C12": 59.1, "C13": 38.3, "C22": 127, "C23": 37.2, "C33": 146, "C44": 36.8, "C55": 64.4, "C66": 22.1, "C15": -20.7, "C25": 2.2, "C35": 4.0, "C46": 4.2}, "density_g_per_cm3": 2.17, "hydrostatic_bulk_modulus_GPa": 72.6, "bulk_modulus_bounds_GPa": [72.6, 73.2], "shear_modulus_bounds_GPa": [34.6, 41.6], "universal_anisotropy_index": 1.0, "bulk_over_shear_modulus": 1.91, "young_moduli_along_x_y_z_GPa": [78.4, 92.2, 129], "linear_compressibilities_along_x_y_z_per_TPa": [5.25, 4.14, 4.39], "longitudinal_sound_speed_km_per_s": 7.55, "transverse_sound_speed_km_per_s": 4.19, "mean_sound_speed_km_per_s": 4.67, "debye_temperature_K": 674, "minimum_lattice_thermal_conductivity_W_per_m_K": 2.1}, "measured": ["Measured on Li2O2 (P63/mmc): bulk modulus 94.77 GPa (powder, synchrotron XRD in a diamond anvil cell to 57 GPa).", "Measured on Li2O2 (P63/mmc): density 2.31 g/cm³.", "Measured on Li2O2 (hexagonal, P63/mmc): density 2.31 g/cm³ (298 K)."], "ground_state": {"method": "r²SCAN", "program": "dft", "energy_above_hull_meV_per_atom": 22, "magnetic_order": "none"}, "notes_on_the_results": {"notes": ["The remaining notes are on the crystal's structure and ground state.", "The crystal lies 22 meV per atom above another structure of this formula, one from the Materials Project in space group P6_3/mmc."]}, "run_times": {"this_property": ["r²SCAN relaxation in a fixed cell for the elastic constants, 8 runs (4 atoms, 567 k-points): from 8 s (4 steps) to 11 s (5 steps) on 4 vCPUs (AMD EPYC), summing to 76 s."]}}